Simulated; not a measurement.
{"formula": "LiAg5Br8", "space_group": "I-4", "property": "relaxed structure and formation energy", "method": {"name": "r²SCAN+rVV10", "program": "dft"}, "notes": ["The hull is built from a list of measured and predicted phases of these elements, in the same method. Most of those were relaxed by a learned potential and then loosely by DFT, which in a few left the potential's cell as it was.", "In our tests the cohesive energies of 22 transition metals missed by 0.4 eV per atom on average, and a compound carries its elements' errors in proportion.", "The states at the Fermi level are averaged over about 0.1 eV.", "A label such as Ag1 counts that element's sites, in the structure's order.", "The formation energy is relative to bcc Li, fcc Ag and solid Br₂.", "Our list of phases has no other structure of this formula, so none was compared."], "caution": "Some of these results are doubtful; see the notes after them.", "structure": {"cell": {"a": 9.167, "c": 8.322}, "sites": [["Li", "2a", 0, 0, 0], ["Ag", "2c", 0, 0.5, 0.25], ["Ag", "8g", 0.2268, 0.2501, 0.6301], ["Br", "8g", 0.042, 0.2271, 0.365], ["Br", "8g", 0.0403, 0.2628, 0.8952]], "relaxed_in": "r²SCAN+rVV10", "before_relaxation": {"source": "a calculated one from the Alexandria database", "space_group": "I-4", "cell": {"a": 9.841, "c": 8.038}, "sites": [["Li", "2a", 0, 0, 0], ["Ag", "2c", 0, 0.5, 0.25], ["Ag", "8g", 0.246, 0.2522, 0.6278], ["Br", "8g", 0.058, 0.2514, 0.3766], ["Br", "8g", 0.0596, 0.2389, 0.8796]]}}, "values": {"formation_energy_eV_per_atom": -0.558, "energy_above_hull_meV_per_atom": 22, "cohesive_energy_eV_per_atom": 2.65, "band_gap_eV": 0.0, "states_at_fermi_level_per_eV_per_atom": 0.6, "unenhanced_sommerfeld_coefficient_mJ_per_K2_per_mol_of_atoms": 1.42, "density_g_per_cm3": 5.63, "volume_Å3_per_atom": 24.98, "magnetic_order": "none", "dimensions_of_bonding": 3, "is_polar": false, "nearest_neighbours_Å": {"Li–Br": 2.59, "Ag–Br": 2.67}, "neighbours": {"Li": "4 Br at 2.59 Å [LiBr₄, with angles of 97 and 141°]", "Ag1": "4 Br at 2.71 Å [AgBr₄, with angles of 97 and 139°]", "Ag2": "6 Br at 2.67 to 2.90 Å [AgBr₆ octahedron, angles 85 to 105°]", "Br1": "4 Ag at 2.68 to 2.89 Å", "Br2": "1 Li at 2.59 Å and 3 Ag (1 at 2.67, 1 at 2.79 and 1 at 2.90 Å)"}, "shortest_distances_of_other_pairs_Å": {"Ag–Ag": 3.54, "Li–Ag": 3.56}, "lowest_mixture_of_other_formulas": [{"formula": "Ag3Br4", "space_group": "C2/m", "share_of_atoms": 0.833, "formation_energy_eV_per_atom": -0.397, "structure_is_by_analogy": true}, {"formula": "LiBr", "space_group": "Fm-3m", "share_of_atoms": 0.143, "formation_energy_eV_per_atom": -1.736, "structure_is_from": "the Materials Project"}, {"formula": "Br2", "share_of_atoms": 0.024}], "energy_above_that_mixture_meV_per_atom": 22}, "notes_on_the_results": {"notes": ["DFT reaches this structure both by itself and after a learned potential has taken the relaxation's first steps. No distortion of lower symmetry was looked for, except any that an order of spins or orbitals brings, so the crystal may be unstable against one.", "Through its 4 Br, Li shares edges with 4 Ag, and corners with 4 Ag. Through its 4 Br, Ag1 shares edges with 4 Ag, and corners with 4 Ag (Ag–Br–Ag 107°). Through its 6 Br, Ag2 shares edges with 1 Li and 3 Ag, and corners with 1 Li and 9 Ag (Ag–Br–Ag 107 to 142°).", "No lower state came from starting with parallel or opposed spins. The first, coarse run had moments, which died in the relaxation.", "Its Fermi level lies about 0.3 eV below a gap of about 2.1 eV, with 2 holes between them for every 14 atoms.", "By the formula's charges, there are holes on its Ag or its anions, which r²SCAN+rVV10 may spread too far. So the real crystal may have moments or a gap, as most other salts with such holes do in our calculations."], "on_the_method": {"known_error": "On compounds with a large volume per atom in our tests, it missed measured formation enthalpies by 0.06 eV per atom and volumes by 1.7% on average. Its competing phases and elements may have used any of our builds. Put on one zero, their energies agreed within 0.13 meV per atom in nine of ten, but about one magnetic run in fifty ended in another state."}}, "run_times": {"relaxation_and_ground_state": ["The learned potential PET-MAD, first guess at the structure, which DFT may not use (14 atoms): 11 s on 4 vCPUs (AMD EPYC).", "r²SCAN+rVV10 single point, 3 runs (14 atoms): from 21 s (4×4×4 k-mesh, light settings) to 25 s (3×3×3 k-mesh, spin-polarised) on 4 vCPUs (Intel Xeon), summing to 71 s.", "r²SCAN+rVV10 single point, 14 runs: from 12 s to 42 s (both of those: 14 atoms, 4×4×4 k-mesh, spin-polarised, light settings) on 16 vCPUs (Intel Xeon), summing to 5.8 min.", "r²SCAN+rVV10 relaxation, 5 runs (14 atoms): from 13 s (45 k-points, 2 steps) to 40 s (96 k-points, spin-polarised, 7 steps) on 16 vCPUs (Intel Xeon), summing to 2.7 min.", "r²SCAN+rVV10 single point with band energies (14 atoms, 5×5×5 k-mesh, bands at 87 k-points): 25 s on 16 vCPUs (Intel Xeon).", "Together these used 2.4 vCPU-hours."]}}